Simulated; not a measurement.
{"formula": "Mg8PdSi2", "space_group": "C2/m", "property": "Bader charges", "method": {"name": "r²SCAN, with Bader's analysis of the density", "program": "our DFT code", "known_error": "In our tests on over 100 crystals, our DFT code's and VASP's mean charges of an element differed by 0.01 e in the median, and by about 0.3 e at most, in perchlorates, where our DFT code's match a calculation with all the electrons."}, "notes": ["Sites are numbered by element in the order of the structure's list, and are given only where an element's atoms differ by 0.05 e or more.", "A Bader charge is not an oxidation state: in a salt it's usually smaller, and in an alloy it also counts how the atoms share the space.", "Our own script averages the atoms' charges, and gives any maximum of the density on a bond between two like atoms of a non-metal or metalloid to those atoms.", "Electrons between the atoms, as in an electride, count as an atom's unless the density has a maximum there."], "values": {"mean_charges_e": {"Mg": 1.42, "Pd": -4.61, "Si": -3.36}, "charges_of_unlike_sites_e": {"Mg1": 1.33, "Mg2": 1.48, "Mg3": 1.41, "Mg4": 1.44}, "mean_basin_volumes_Å3": {"Mg": 8.1, "Pd": 56.1, "Si": 46.7}}, "structure": {"cell": {"a": 15.999, "b": 4.392, "c": 6.58, "beta": 112.13}, "sites": [["Mg", "4i", 0.0916, 0, 0.4448], ["Mg", "4i", 0.1639, 0, 0.9455], ["Mg", "4i", 0.3091, 0, 0.7138], ["Mg", "4i", 0.4707, 0, 0.2008], ["Pd", "2a", 0, 0, 0], ["Si", "4i", 0.3184, 0, 0.3127]], "relaxed_in": "r²SCAN", "starting_structure": "a calculated one from the Alexandria database"}, "ground_state": {"method": "r²SCAN", "program": "our DFT code", "energy_above_hull_meV_per_atom": 93, "magnetic_order": "none"}, "run_times": {"this_property": ["Our DFT code, r²SCAN single point with Bader charges (11 atoms, 450 k-points): 13 s on 16 vCPUs (AMD EPYC)."]}}